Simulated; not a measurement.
{"formula": "MgAu2In", "space_group": "P2/m", "property": "electric field gradients and quadrupole couplings", "method": {"name": "r²SCAN", "program": "dft", "known_error": "These runs use's own PAW data, which differ from the ground state's."}, "notes": ["The gradients are for atoms at rest. Vzz is the tensor's principal value of largest size. A coupling is the size of eQVzz/h, for the isotope's tabulated quadrupole moment Q (Stone, IAEA, INDC(NDS)-0833, 2021).", "Spin–orbit coupling is left out, which can move the gradients at and beside Au and In. In our tests it moved some heavy elements' by next to nothing, and Bi's in Bi₂Se₃ by over half."], "caution": "Some of these results are doubtful; see the notes after them.", "values": {"sites": {"Mg": {"Vzz_1e21_V_per_m2": 0.45, "asymmetry": 0.01, "isotope": "25Mg", "quadrupole_coupling_size_MHz": 2.16, "highest_NQR_line_MHz": 0.649}, "Au": {"Vzz_1e21_V_per_m2": -8.55, "asymmetry": 0.02, "Vzz_axis": "along c (towards a neighbouring Au)", "isotope": "197Au", "quadrupole_coupling_size_MHz": 113, "highest_NQR_line_MHz": 56.5}, "In": {"Vzz_1e21_V_per_m2": -6.32, "asymmetry": 0.03, "isotope": "115In", "quadrupole_coupling_size_MHz": 118, "highest_NQR_line_MHz": 19.7}}}, "structure": {"cell": {"a": 3.414, "b": 3.415, "c": 6.465, "beta": 90.46}, "sites": [["Mg", "1a", 0, 0, 0], ["Au", "2n", 0.4946, 0.5, 0.7718], ["In", "1c", 0, 0, 0.5]], "relaxed_in": "r²SCAN", "starting_structure": "a calculated one from the Alexandria database"}, "ground_state": {"method": "r²SCAN", "program": "dft", "energy_above_hull_meV_per_atom": 51, "magnetic_order": "none"}, "notes_on_the_results": {"notes": ["By Löwdin's projections in the DFT code, Au's d orbitals hold 9.76 electrons, and dxy + dx²−y² − (dxz + dyz)/2 − dz² is 0.00, with z along the axis of Vzz. These counts move charge from anions to cations, so they compare only between sites with like neighbours, and to about 0.03 electron. A positive imbalance makes Vzz more positive, but uneven p orbitals, which aren't counted, often outweigh it.", "The gradient at Au is less sure than the known error says. Those of linear gold(I) were 11 to 38% too small, and those of square-planar gold(III) up to 1.9 mm/s off, most of all where the measured one is near zero.", "At Mg and In, a coarser mesh of k-points may change the gradient by up to a quarter, or by 0.04 × 10²¹ V/m² where it is small.", "The remaining notes are on the crystal's structure and ground state.", "The crystal's structure is within 0.1 Å of space group P4/mmm.", "Another structure of this formula, one built by analogy with a form of MgAu₂Ga, in space group P6_3/mmc, lies 21 meV per atom below the crystal."]}, "run_times": {"this_property": ["r²SCAN single point with electric field gradients (4 atoms, 13,248 k-points): 49 s on 16 vCPUs (Intel Xeon).", "r²SCAN single point with electric field gradients on a coarser k-mesh as a check (4 atoms, 5,202 k-points): 64 s on 4 vCPUs (Intel Xeon).", "r²SCAN single point (4 atoms, 2,744 k-points): 14 s on 16 vCPUs (AMD EPYC).", "Together these used 21 vCPU-minutes."]}}